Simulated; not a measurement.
{"material": "amorphous In₄₆Zn₃₇Sn₁₇ oxide", "family": "amorphous oxide semiconductors", "design": {"base": "In", "second": "Zn", "second_percent": 37, "third": "Sn", "third_percent": 17, "fourth": null, "fourth_percent": 0}, "nominal_atomic_percent": {"In": 19.17, "O": 58.33, "Sn": 7.08, "Zn": 15.42}, "method": "One cell of this glass, which learned potentials quenched from the melt and DFT then relaxed. One cell's values scatter about the glass's. Springs kept the hot anions from pairing. So fast a quench leaves more disorder than a real glass has, and the composition may really crystallise or unmix. VASP then calculated the cells in r²SCAN+rVV10 at one k-point, without spin. A cell counts as relaxed if no force is over 0.15 eV/Å. A learned potential proposes how the ions follow a strain or a field, and directions in which it slides are pinned. That can leave one cell's modulus a fifth too high. The moduli are Voigt's averages, an upper bound. Neighbours are counted within 1.32 times the cation's usual distance to its three nearest anions, and their means are over the cations. The mean bond length averages each kind of bond's median. The formation energy is from the elements' crystals and molecules, whose runs had their own cutoff and k-meshes, with no correction. The electrons' responses are plain r²SCAN's. ε∞ is from our DFT code, by perturbation theory on a 3×3×3 mesh, with the cells as VASP had relaxed them. The ions' part of κ is VASP's, with Born charges from a finite field at one k-point. The spectrum is VASP's, of independent electrons on a 3×3×3 mesh, with the empty bands raised by HSE06's shift. Tauc's line is fitted where α is 30,000 to 200,000 per cm, and no gap is given where it ends well below the cells' lowest transitions. The index is at 633 nm, from our DFT code's ε∞, with that spectrum's dispersion.", "check_against_measurements": {"summary": "Against measurements on dense films and bulk glasses of oxides and oxynitrides, this method's mean error, and its root-mean-square error in a change, were: density 1% low and 5% (45 cases); Young's modulus 18% low and 21% (29 cases); index 1% high and 3% (34 cases); dielectric constant κ 3% low and 37% (76 cases); Tauc gap 13% low and 23% (31 cases, and 1 with no value). Over amorphous materials of all sorts, they were 1% high and 2% for 50 bond lengths, and 1% high and 13% for 53 coordination numbers. No formation energy or thermal conductivity was compared. Those cases had ε∞ from VASP's finite field at one k-point, so the index and κ with our DFT code's ε∞ haven't been compared with measurements.", "properties": {"density": {"bar": "met", "least_change_taken_as_resolved": "12%"}, "Young's modulus": {"bar": "missed, with an error in a change of 21% (23% among films), against a bar of 11% and 64% for predicting no change", "least_change_taken_as_resolved": "26%"}, "refractive index": {"bar": "missed, with an error in a change of 4.1% among films, against a bar of 3.5% and 19% for predicting no change", "least_change_taken_as_resolved": "7%"}, "dielectric constant κ": {"bar": "missed, with an error in a change of 37% (45% among films), against a bar of 15% and 90% for predicting no change", "least_change_taken_as_resolved": "57%"}, "mean bond length": {"bar": "missed, with an error in a change of 2.7% among films, against a bar of 2% and 22% for predicting no change", "least_change_taken_as_resolved": "4%"}, "mean coordination number": {"bar": "missed, with an error in a change of 13% (15% among films), against a bar of 10% and 69% for predicting no change", "least_change_taken_as_resolved": "17%"}}}, "atoms_in_the_cell": {"In": 20, "O": 60, "Sn": 7, "Zn": 16}, "density_g_per_cm3": 6.438, "youngs_modulus_gpa": 108.323, "mean_coordination": 5.116, "mean_bond_length_angstrom": 2.086, "formation_energy_ev_per_atom": -1.714, "static_dielectric_constant": 14.171, "refractive_index": 2.169, "bulk_modulus_gpa": 106.484, "shear_modulus_gpa": 40.709, "electronic_dielectric_constant": 4.405, "hse06_gap_between_levels_at_gamma_ev": 1.941, "failures": [], "structure_from_the_learned_potential": {"cubic_cell_side_angstrom": 11.003, "positions_angstrom": {"In": [[10.506, 7.828, 10.23], [10.586, 10.343, 8.513], [6.853, 3.6, 6.444], [5.015, 9.667, 7.991], [0.06, 10.847, 0.95], [9.526, 8.796, 5.49], [7.759, 0.096, 6.921], [5.538, 1.516, 9.634], [10.151, 5.859, 7.125], [7.492, 6.317, 4.562], [2.707, 9.995, 10.227], [1.562, 7.039, 4.669], [2.514, 7.335, 8.415], [2.018, 9.878, 5.943], [7.44, 5.929, 0.673], [2.797, 1.752, 0.662], [10.284, 3.86, 4.34], [5.016, 6.908, 2.541], [4.995, 1.173, 5.106], [4.802, 6.912, 6.341]], "O": [[4.886, 10.602, 3.332], [5.12, 2.694, 3.65], [4.523, 3.056, 6.252], [5.987, 3.252, 8.473], [8.215, 4.252, 4.585], [4.507, 2.739, 0.011], [5.746, 10.498, 6.15], [10.022, 1.713, 0.876], [9.742, 7.391, 3.502], [7.103, 1.726, 5.736], [2.922, 0.774, 5.584], [5.335, 5.949, 0.646], [4.046, 8.535, 9.547], [0.986, 0.237, 7.252], [8.264, 3.167, 10.104], [2.476, 3.32, 8.343], [3.869, 0.408, 8.74], [1.878, 3.627, 0.583], [9.519, 6.878, 8.766], [7.815, 9.119, 4.212], [6.178, 8.042, 7.433], [1.975, 0.754, 2.439], [8.605, 6.963, 6.155], [2.869, 6.187, 10.284], [9.171, 7.265, 0.885], [10.174, 4.424, 2.27], [0.168, 5.444, 5.351], [6.996, 6.376, 9.66], [4.276, 5.939, 8.136], [0.534, 6.327, 0.223], [3.101, 5.865, 5.519], [6.683, 10.824, 8.839], [1.09, 8.829, 9.137], [0.508, 8.315, 5.999], [8.932, 9.385, 7.562], [4.196, 5.033, 2.824], [7.863, 1.533, 2.778], [10.847, 3.155, 6.92], [3.978, 10.91, 0.759], [1.516, 6.523, 2.694], [1.557, 9.274, 0.999], [3.354, 8.571, 6.89], [9.448, 10.945, 5.483], [5.479, 7.569, 4.473], [8.514, 4.352, 7.639], [9.732, 9.868, 10.412], [2.128, 3.473, 4.752], [7.098, 9.368, 1.072], [7.191, 6.848, 2.565], [7.115, 3.955, 1.536], [3.824, 8.242, 1.649], [9.352, 1.094, 8.16], [6.825, 0.922, 0.245], [5.884, 5.189, 5.491], [10.803, 1.881, 4.228], [2.334, 9.05, 4.066], [10.836, 3.901, 9.904], [1.179, 5.698, 8.035], [9.819, 10.131, 2.441], [1.387, 0.641, 10.461]], "Sn": [[3.047, 9.939, 2.424], [9.683, 2.978, 8.615], [8.111, 2.287, 0.926], [8.445, 8.639, 2.368], [4.019, 4.2, 4.611], [1.692, 4.632, 9.806], [10.669, 6.331, 2.058]], "Zn": [[7.882, 7.626, 8.068], [4.251, 4.029, 7.957], [7.754, 10.261, 10.428], [5.852, 10.818, 1.617], [1.806, 1.696, 4.132], [9.295, 0.604, 3.654], [7.203, 4.572, 9.199], [2.319, 7.178, 0.946], [1.572, 4.23, 6.527], [7.022, 3.096, 3.53], [0.008, 3.336, 0.861], [4.956, 6.71, 9.887], [4.952, 4.092, 1.275], [2.6, 1.444, 7.606], [5.929, 9.413, 4.548], [10.668, 1.325, 6.178]]}}, "structure_relaxed_by_dft": {"cubic_cell_side_angstrom": 10.981, "positions_angstrom": {"In": [[10.515, 7.816, 10.219], [10.568, 10.334, 8.506], [6.852, 3.587, 6.425], [5.013, 9.643, 7.975], [0.072, 10.836, 0.967], [9.516, 8.778, 5.484], [7.741, 0.09, 6.894], [5.543, 1.512, 9.602], [10.141, 5.871, 7.112], [7.475, 6.287, 4.565], [2.699, 9.973, 10.192], [1.544, 7.035, 4.651], [2.512, 7.315, 8.393], [2.003, 9.861, 5.936], [7.453, 5.903, 0.686], [2.794, 1.748, 0.629], [10.274, 3.851, 4.359], [5.027, 6.901, 2.535], [4.963, 1.167, 5.084], [4.794, 6.886, 6.326]], "O": [[4.858, 10.59, 3.331], [5.083, 2.683, 3.628], [4.466, 3.035, 6.235], [5.982, 3.239, 8.433], [8.202, 4.231, 4.589], [4.505, 2.738, 10.969], [5.722, 10.485, 6.14], [9.999, 1.704, 0.897], [9.78, 7.4, 3.501], [7.079, 1.716, 5.704], [2.894, 0.771, 5.554], [5.345, 5.946, 0.653], [4.049, 8.518, 9.529], [0.983, 0.243, 7.246], [8.235, 3.164, 10.082], [2.453, 3.313, 8.346], [3.861, 0.408, 8.716], [1.893, 3.625, 0.613], [9.52, 6.867, 8.763], [7.808, 9.117, 4.203], [6.172, 8.022, 7.403], [1.93, 0.742, 2.396], [8.596, 6.953, 6.135], [2.877, 6.176, 10.268], [9.182, 7.261, 0.885], [10.14, 4.41, 2.287], [0.176, 5.449, 5.336], [7.006, 6.38, 9.661], [4.279, 5.925, 8.121], [0.531, 6.257, 0.202], [3.076, 5.849, 5.518], [6.677, 10.798, 8.815], [1.103, 8.816, 9.106], [0.511, 8.288, 6.025], [8.917, 9.37, 7.554], [4.179, 5.038, 2.816], [7.81, 1.508, 2.768], [10.817, 3.164, 6.889], [3.966, 10.891, 0.748], [1.534, 6.485, 2.681], [1.54, 9.229, 0.98], [3.353, 8.553, 6.865], [9.435, 10.915, 5.473], [5.472, 7.552, 4.466], [8.495, 4.358, 7.619], [9.725, 9.854, 10.4], [2.081, 3.475, 4.699], [7.095, 9.35, 1.081], [7.212, 6.831, 2.572], [7.11, 3.95, 1.552], [3.825, 8.232, 1.655], [9.325, 1.097, 8.137], [6.81, 0.921, 0.241], [5.855, 5.156, 5.466], [10.763, 1.873, 4.206], [2.265, 9.05, 4.042], [10.823, 3.843, 9.907], [1.165, 5.691, 8.037], [9.813, 10.112, 2.448], [1.371, 0.643, 10.421]], "Sn": [[3.03, 9.917, 2.41], [9.657, 2.98, 8.592], [8.093, 2.283, 0.927], [8.449, 8.621, 2.367], [3.98, 4.187, 4.589], [1.67, 4.638, 9.815], [10.663, 6.303, 2.052]], "Zn": [[7.873, 7.619, 8.078], [4.231, 4.016, 7.948], [7.753, 10.239, 10.407], [5.85, 10.809, 1.626], [1.778, 1.684, 4.096], [9.253, 0.601, 3.649], [7.178, 4.582, 9.167], [2.341, 7.141, 0.945], [1.576, 4.232, 6.517], [6.993, 3.088, 3.52], [0.024, 3.315, 0.898], [4.963, 6.709, 9.876], [4.916, 4.094, 1.26], [2.594, 1.452, 7.582], [5.924, 9.397, 4.542], [10.646, 1.32, 6.162]]}}, "run_times": ["r²SCAN response to a field in our DFT code, 4 runs (96 to 103 atoms): 26 to 30 s each on one H100."]}